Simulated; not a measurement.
{"formula": "Ba2RhPdIn6", "space_group": "Immm", "property": "surface energy and work function", "of": {"face": "(1 0 1)", "terminations": ["Pd, with 2 In at 1.29 Å beneath it as cut", "2 In, with In at 0.21 Å beneath it as cut"]}, "method": {"name": "r²SCAN on a slab", "program": "dft", "known_error": "In our r²SCAN tests, work functions were 0.2 eV too low on average and up to 0.7 (37 faces of 16 crystals), and five elements' mean surface energies within 21% of measurement; compounds' are untested."}, "notes": ["The surface stress is rough: in our test on one face of a metal, it went from 0.8 to 1.9 N/m with the mesh and the thickness.", "The cut breaks 12.8 Ba–In (3.71 to 3.75 Å), 6.4 Pd–In (2.59 to 2.65 Å) and 4.3 In–In (3.18 Å) bonds per nm², for the two new faces together.", "The slab's two sides differ, so its energy and stress are their means, and any pair of numbers is in the order of the terminations.", "The slab is bare and stoichiometric. A learned potential (PET-OMat) chose its cut and starting positions, from which r²SCAN relaxed it, with its middle held. A reconstruction may have been missed, and no other thickness was tried."], "caution": "Some of these results are doubtful; see the notes after them.", "values": {"mean_surface_energy_J_per_m2": 0.71, "work_function_eV": [4.0, 3.28], "mean_tensile_surface_stress_averaged_over_directions_N_per_m": 0.0, "outer_atoms_move_out_from_slab_middle_A": [{"Pd": -0.66}, {"In": -0.21}]}, "structure": {"cell": {"a": 7.368, "b": 7.393, "c": 10.331}, "sites": [["Ba", "4i", 0, 0, 0.2915], ["Rh", "2b", 0, 0.5, 0.5], ["Pd", "2d", 0.5, 0, 0.5], ["In", "4j", 0.5, 0, 0.249], ["In", "8n", 0.2156, 0.2134, 0]], "relaxed_in": "r²SCAN", "starting_structure": "a calculated one from the Alexandria database", "slab": {"atoms": 30, "thickness_A": 18.0, "surface_cell": {"a": 7.34, "b": 7.34, "gamma": 60.5}}}, "ground_state": {"method": "r²SCAN", "program": "dft", "energy_above_hull_meV_per_atom": 111, "magnetic_order": "none"}, "notes_on_the_results": {"notes": ["Relaxed in the learned potential, the crystal itself gains a little by distorting, which may have lowered this surface energy by up to 0.05 J/m².", "Another cut of this face gives 0.7 J/m²."]}, "run_times": {"this_property": ["The learned potential PET-OMat, first guess at the structure, which DFT may not use (10 atoms): 7 s on 4 vCPUs (AMD EPYC).", "The learned potential PET-OMat, screening and relaxations of candidate slabs, 4 runs (at most 112 atoms): from 1.8 min (1 face) to 7.7 min (12 faces) on 16 vCPUs (AMD EPYC), summing to 14 min.", "r²SCAN relaxation in a fixed cell, 5 runs (cell with vacuum): from 4.4 min (30 atoms, 20 k-points, 4 steps) to 40 min (60 atoms, 15 k-points, 8 steps) on 16 vCPUs (AMD EPYC), summing to 89 min.", "r²SCAN single point, 8 runs: from 43 s (10 atoms, 704 k-points) to 2.7 min (30 atoms, 64 k-points, cell with vacuum) on 16 vCPUs, summing to 15 min.", "r²SCAN single point, 2 runs (60 atoms, 40 k-points, cell with vacuum): 3.9 to 4.9 min each on 32 vCPUs (AMD EPYC).", "Together these used 36 vCPU-hours.", "These runs were for 5 cuts of its faces together."]}}